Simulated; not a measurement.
{"formula": "Rb2Cu3MgF12", "space_group": "R-3m", "property": "magnetic ordering temperature, exchange couplings and magnons", "method": {"name": "r²SCAN linear response, with a classical Monte Carlo", "program": "The DFT code and UppASD 6.0.2", "known_error": "Our tests had too few crystals with such spins to give its error, but a weak ferromagnet's temperature can be over ten times too high."}, "notes": ["These values belong to the calculated collinear order, which may well not be the real one, and another order would have others.", "The spins are turned slightly, with all the electrons free to relax, and the energy is mapped on E = −Σ J e·e over pairs of unit vectors, so a positive J favours parallel spins.", "The response is on a k-mesh of 343 points, with 192 empty bands and a smearing of 0.1 eV.", "The Curie–Weiss temperature is much rougher than an ordering temperature, and can have the wrong sign where couplings compete.", "An element's sites are numbered as they come in the structure.", "The remaining notes are on the crystal's structure and ground state.", "Without a U, r²SCAN can turn an insulating oxide or halide with moments into a metal.", "r²SCAN can give a metal moments that are too large, or that the real one lacks, and can choose the wrong order."], "caution": "Some of these results are doubtful; see the notes after them.", "structure": {"cell": {"a": 7.206, "c": 17.245}, "sites": [["Rb", "6c", 0, 0, 0.3721], ["Cu", "9d", 0.5, 0, 0.5], ["Mg", "3a", 0, 0, 0], ["F", "18h", 0.1297, 0.8703, 0.1885], ["F", "18h", 0.1336, 0.8664, 0.9391]], "relaxed_in": "r²SCAN", "starting_structure": "a calculated one from the Alexandria database"}, "values": {"curie_temperature_K": null}, "ground_state": {"method": "r²SCAN", "program": "dft", "energy_above_hull_meV_per_atom": 0, "magnetic_order": "ferrimagnetic", "kind_of_order_is_decided_in_this_method": false}, "notes_on_the_results": {"notes": ["This response gave KCuF₃ over four times its measured temperature, so for a fluoride with spins on Cu none of the figures below is given as a value.", "An oxide or a halide without a gap is often a false metal, whose couplings can be far from the real crystal's.", "In this calculation it is a metal. Its spins are Cu 1.55 μB, with what they induce around them. The moment on F1 (0.14 μB) counts as induced, and not as a spin.", "The chief couplings in meV, each with the first atom's number of such neighbours and how their spins lie: Cu–Cu −13.5 (2.67 at 3.60 Å, opposed), +5.2 (1.33 at 3.60 Å, parallel), −0.44 (4 at 6.11 Å, 67% opposed), −1.5 (4 at 6.24 Å, 67% opposed), −4.3 to +0.9 (6 at 7.21 Å, parallel).", "All of one atom's couplings add up to: Cu +39.7 meV. In such a sum each counts as positive where it favours this order. The model fades them out between 7 and 14 Å, and each sum is of the faded ones, though the chief couplings are given whole. Pairs that the crystal's symmetry relates have different couplings in this order, which no Heisenberg model on a rigid lattice would give. One cause may be that the order strains the cell, so that the pairs' lengths differ from those listed by up to 0.07 Å. The couplings are therefore averaged for all but the magnons, and then add up to: Cu +7.34 meV. In the model, parallel spins lie 24 meV per spin above this order, with the structure held.", "Cooled in UppASD, the model ends in a spiral or canted state, 3.0 meV per spin below this order. That gain is 44.7% of the cooled state's energy. In that state the Cu–Cu pairs at 3.60 Å that are parallel in this order have a mean cosine of −0.47, and the Cu–Cu pairs at 3.60 Å that are opposed in this order have a mean cosine of −0.50.", "In a classical Monte Carlo (UppASD) the cooled state orders at 9.4 K, against 51 K in mean field. That state isn't the collinear order that was calculated. Couplings from small turns may not hold so far from the calculated order, so they suggest only that turning some spins would lower it. The order's stiffness depends on distant couplings, which fade out of the model between 7 and 14 Å, so the Monte Carlo's figure is rough. The Curie–Weiss temperature is −155 K. In a ferrimagnet the Curie–Weiss temperature describes only the susceptibility far above the transition, and says little about the transition itself.", "The remaining notes are on the crystal's structure and ground state.", "The magnetic order is undecided, since the lowest states are too close to rank with confidence.", "In its magnetic order, a distortion strains the crystal by up to 1.0% and shifts atoms by up to 0.02 Å, which is averaged out in the structure that is given.", "The ground state's Fermi level lies about 0.4 eV above a gap of about 0.7 eV, with 1 electron between them for every 18 atoms."]}, "run_times": {"this_property": ["r²SCAN single point (18 atoms, 4×4×4 k-mesh, spin-polarised, light settings): 16 s on 16 vCPUs (Intel Xeon).", "r²SCAN single point with exchange couplings (18 atoms, 7×7×7 k-mesh, spin-polarised): 48 min on 16 vCPUs (Intel Xeon).", "UppASD, classical Heisenberg Monte Carlo temperature scan with the model's ground state and spin waves (3 spins and 203 couplings per cell, supercells of some thousands of spins): 3.9 min on 16 vCPUs (AMD EPYC).", "Together these used 14 vCPU-hours."]}}